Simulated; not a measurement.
{"formula": "Sc12Cu5Bi", "space_group": "Immm", "property": "plasma frequency and Fermi velocity", "method": {"name": "r²SCAN", "program": "The DFT code and BoltzTraP2 26.3.1", "known_error": "In our tests on 28 metals, its plasma frequencies missed the measured ones by 13% in the median and were mostly too high, most of all in the magnets Fe and FeSn, at 1.7 and 2.6 times the measured."}, "notes": ["BoltzTraP2 interpolated the bands from 244 irreducible k-points. The sums over the Fermi surface are at 300 K, without spin–orbit coupling. The plasma frequency is Drude's, unscreened. All electrons are taken to have one mean free path λ, which isn't calculated. Correlations that make electrons heavier are left out.", "These are the figures of the magnetic order that is given, and can change much with that order."], "caution": "The crystal's structure or ground state is in some doubt; see the notes after the results.", "structure": {"cell": {"a": 8.89, "b": 8.902, "c": 9.472}, "sites": [["Sc", "8l", 0, 0.2996, 0.3152], ["Sc", "8m", 0.2005, 0, 0.2214], ["Sc", "8n", 0.1787, 0.2792, 0], ["Cu", "2a", 0, 0, 0], ["Cu", "4e", 0.3611, 0, 0], ["Cu", "4j", 0.5, 0, 0.3751], ["Bi", "2c", 0.5, 0.5, 0]], "relaxed_in": "r²SCAN", "starting_structure": "a calculated one from the Alexandria database"}, "values": {"plasma_frequency_eV": 1.27, "rms_fermi_velocity_1e5_m_per_s": 1.39, "resistivity_times_mean_free_path_1e-16_ohm_m2": 47.4, "lowest_plasma_frequency_eV": 1.06, "highest_plasma_frequency_eV": 1.42, "resistivity_times_mean_free_path_along_best_axis_1e-16_ohm_m2": 40.9, "resistivity_times_mean_free_path_along_worst_axis_1e-16_ohm_m2": 60.6, "spin_polarisation_of_current_percent": 11}, "ground_state": {"method": "r²SCAN", "program": "dft", "energy_above_hull_meV_per_atom": 39, "magnetic_order": "ferromagnetic", "kind_of_order_is_decided_in_this_method": false}, "notes_on_the_results": {"notes": ["The plasma frequency is 1.42 eV along c, 1.30 along a and 1.06 along b, with a root mean square of 1.27.", "The resistivity times λ is 40.9 × 10⁻¹⁶ Ω m² along c, 44.9 along a and 60.6 along b, with a harmonic mean of 47.4.", "The mean plasma frequency is 0.95 eV for the majority spin and 0.85 eV for the minority spin, which add in squares. In these sums the two spins have 0.29 and 0.38 states per eV and atom, with root-mean-square velocities of 1.57 and 1.23 × 10⁵ m/s. With one relaxation time, the current's spin polarisation is 11%, in favour of the majority spin.", "The remaining notes are on the crystal's structure and ground state.", "The magnetic order is undecided, since the lowest states are too close to rank with confidence. DFT often gives a metal weak moments that the real one lacks, so this one's may not be real."]}, "run_times": {"this_property": ["r²SCAN single point with band energies, 5 runs (18 atoms, 256 k-points, spin-polarised): from 81 s (bands at 38 k-points) to 2.8 min (bands at 320 k-points) on 16 vCPUs, summing to 9.3 min.", "BoltzTraP2, band interpolation and Boltzmann transport, 3 runs (18 atoms, 25 bands): from 7 s (38 irreducible k-points) to 7 s (244 irreducible k-points) on 4 vCPUs (AMD EPYC), summing to 21 s.", "Together these used 2.5 vCPU-hours."]}}